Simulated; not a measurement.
{"material": "amorphous SiO₂/largely crystalline HfO₂ with an oxide layer of 75% Y and 25% Ti", "family": "dipole layers between amorphous silica and largely crystalline hafnia", "design": {"dopant": "Ti", "codopant": "Y", "share": 75}, "added_cations_1e14_per_cm2": {"Ti": 1.81, "Y": 5.44}, "method": "Learned potentials made this structure. NEP89 quenched the two films, and PET-MAD relaxed them, and then, with every mass set to 25 u, melted the middle of the stack at 5000 K, held it at 3200 K for 4.5 ps, cooled it to 1400 K in 9 ps and then to 100 K, and relaxed it. r²SCAN at 500 eV (PAW, Γ point, dipole correction) then relaxed it for up to 12 steps, towards 0.12 eV/Å. Atoms tagged 0 stayed where the potentials put them, and those tagged 2 moved as one body. The undoped stacks' and crystalline oxides' values were calculated beforehand in the DFT code, with the same PAW files. A threshold shift is the vacuum step of a blank, which is the same stack with a layer of HfO₂, less this stack's.", "check_against_measurements": "This method missed its check: for six elements, differences between mean shifts were 0.32 V off, where 0.25 was allowed and predicting no change gives 0.44. That supports a large change's direction, and not its size. The other quantities are unchecked. Measured with Ti alone, in other stacks: about +0.25 V for 1 nm of its oxide (Maeng et al., Applied Physics Letters 96, 082905, 2010). Measured with Y alone, in other stacks: −0.14 V for 0.1 nm of its oxide, and −0.22 V for 0.7 nm (Zheng et al., IEEE Transactions on Electron Devices, 2022).", "limits": "There is no silicon channel, gate metal or fixed charge, and the layer was put at the interface by hand. The potentials have no explicit long-range electrostatics. PET-MAD's energies favour large dipoles more than r²SCAN's do, so it probably exaggerates differences between layers. The slab's free faces can set its gap. The melt's height is fixed by an assumed volume for each oxide, which the added thickness mostly repeats.", "note": "This is one small glass. Its step scatters from glass to glass by 0.6 to 1.2 V, depending on the layer, so only the mean of many is a prediction. A state's shares are as the DFT code divides it among the atoms, and another division would give other shares.", "zero_of_the_shifts": "The blank only adds HfO₂ to HfO₂, which should shift nothing, yet its vacuum step lies 0.26 ± 0.05 V from that of the stack with no layer, for an unknown cause. So the zero of these shifts is unsure by about that much, and those from the blank were mostly more negative than the measured ones. This layer's mean shift is negative from the blank and positive from the stack with no layer, so the calculation doesn't show which way it moves a threshold.", "threshold_shift_of_all_cells_V": {"mean": -0.217, "standard_error": 0.07, "cells": 128, "mean_from_the_stack_with_no_layer": 0.047}, "r2SCAN": {"vacuum_step_hafnia_less_silica_eV": -0.34, "slab_gap_eV": 3.265, "highest_filled_state_shares": {"O": 0.95, "Si": 0.0, "Hf": 0.05, "Ti": 0.0, "Y": 0.0}, "lowest_empty_state_shares": {"O": 0.22, "Si": 0.0, "Hf": 0.07, "Ti": 0.69, "Y": 0.01}, "threshold_shift_V": -1.026, "largest_force_left_eV_per_angstrom": 0.106, "dopants": {"Ti": {"effective_coordination_number": 4.25, "oxygen_bond_angstrom": 1.895, "share_of_its_oxygens_on_Si": 0.1, "share_of_its_oxygens_on_Hf": 0.7}, "Y": {"effective_coordination_number": 5.26, "oxygen_bond_angstrom": 2.284, "share_of_its_oxygens_on_Si": 0.64, "share_of_its_oxygens_on_Hf": 0.43}}, "Si_O_Si_bridges": 39, "oxygens_on_one_Si": 18, "O_O_bonds": 0}, "structure_from_the_learned_potentials": {"cell_angstrom": [10.5, 10.5, 29.0], "elements": "O O O O O Si Si O Si Si Si Si O O O O O O Si O O O Si O Si Si O Si Si O O O O O O Si O O O O Si O O O O Si Si Si O O O Si Si Si O O O O O O O Si O O O Si O O Si Si O O Hf O O O Hf Hf O O O O Hf O O Hf O O Hf O Hf O O O Hf O O O O O Hf Hf O O O O O O O Hf O O O O O O O Hf Hf Hf Hf O O O O O Hf O O Hf Hf O O Hf Hf O O Hf Hf O Hf Hf O O O O Ti O Y O Y Y O Ti O O O O O Y Y O Y O O", "tags": "000111011101001011000011101100111010001100010100101011000010011110001111122112112121112111222211122221122222211211121122211122222212112112111221111111111111111111111", "positions_angstrom": [[0.65, 7.372, 8.549], [7.923, 1.244, 8.778], [8.606, 9.774, 5.765], [0.76, 1.462, 11.173], [3.076, 0.123, 10.858], [7.311, 5.638, 9.856], [7.054, 9.508, 6.207], [5.981, 6.007, 10.707], [8.343, 2.8, 9.047], [4.785, 6.138, 11.846], [3.577, 5.791, 7.14], [2.485, 0.265, 14.862], [9.646, 9.429, 8.072], [1.666, 3.479, 5.213], [8.878, 8.463, 10.274], [0.365, 2.667, 7.311], [9.828, 2.895, 9.573], [3.384, 5.766, 11.135], [6.63, 6.561, 6.943], [2.725, 1.775, 6.834], [2.504, 6.864, 6.54], [7.392, 6.573, 8.387], [8.5, 9.369, 14.597], [8.938, 5.208, 19.083], [7.359, 3.526, 14.373], [6.426, 0.661, 8.515], [5.894, 0.576, 10.037], [8.847, 4.825, 12.287], [10.016, 9.482, 6.504], [9.395, 3.806, 5.44], [7.445, 3.981, 12.734], [7.311, 3.877, 9.887], [8.549, 5.742, 10.951], [0.58, 0.2, 6.321], [8.855, 3.077, 14.713], [1.262, 1.297, 7.324], [8.175, 3.65, 7.753], [7.003, 2.709, 5.514], [7.924, 1.353, 11.891], [4.886, 7.552, 12.558], [0.353, 3.848, 6.164], [1.536, 0.612, 8.753], [5.041, 6.431, 7.231], [4.193, 2.094, 12.375], [3.737, 4.37, 6.394], [5.147, 5.298, 14.742], [5.783, 1.675, 5.823], [3.136, 2.977, 5.829], [9.983, 3.68, 11.927], [4.432, 2.27, 5.096], [4.797, 6.796, 15.185], [7.929, 3.869, 6.166], [3.161, 4.616, 9.962], [1.554, 0.234, 10.312], [6.676, 9.743, 7.78], [6.801, 7.912, 6.038], [5.627, 1.62, 7.457], [6.175, 0.134, 5.381], [4.893, 5.005, 13.109], [0.434, 5.36, 6.781], [0.163, 8.031, 6.088], [10.198, 8.557, 9.342], [0.764, 9.339, 10.349], [4.4, 3.623, 10.014], [4.127, 4.32, 15.492], [0.928, 6.899, 6.994], [2.892, 5.455, 8.571], [7.207, 5.324, 6.056], [3.759, 0.521, 12.289], [0.406, 3.022, 10.74], [1.724, 3.865, 10.401], [2.441, 0.504, 13.249], [8.533, 0.465, 19.378], [1.48, 0.16, 21.891], [10.224, 8.266, 23.901], [6.618, 6.627, 20.238], [5.092, 8.62, 14.294], [3.227, 1.577, 22.375], [1.714, 5.305, 14.486], [8.937, 2.722, 18.742], [6.729, 0.207, 23.846], [10.177, 1.229, 20.362], [10.225, 6.825, 22.378], [2.133, 0.593, 17.675], [7.965, 0.303, 15.16], [7.937, 3.771, 20.061], [4.976, 7.94, 22.088], [3.252, 6.717, 20.244], [1.486, 0.769, 19.686], [9.378, 5.543, 13.634], [4.977, 9.413, 23.476], [8.488, 5.412, 21.892], [3.226, 0.208, 23.848], [8.473, 7.938, 22.09], [6.267, 0.9, 16.239], [1.669, 7.735, 17.338], [1.177, 5.558, 18.516], [6.723, 8.266, 23.904], [4.976, 2.691, 22.084], [6.728, 5.456, 23.847], [4.977, 4.163, 23.475], [10.451, 4.078, 18.071], [4.922, 6.97, 18.027], [10.229, 5.457, 23.851], [3.227, 5.458, 23.849], [3.227, 8.268, 23.902], [8.488, 0.16, 21.892], [1.479, 5.41, 21.892], [10.229, 0.206, 23.849], [0.845, 9.59, 17.11], [3.364, 1.434, 20.157], [8.477, 2.689, 22.089], [7.601, 7.29, 17.565], [7.672, 9.119, 19.379], [1.426, 3.738, 16.464], [1.476, 7.938, 22.091], [9.834, 10.389, 18.001], [1.523, 7.324, 19.446], [3.225, 6.828, 22.377], [6.724, 6.827, 22.378], [1.477, 9.413, 23.477], [5.029, 9.561, 19.003], [6.141, 4.049, 19.477], [3.656, 4.412, 18.221], [4.981, 0.164, 21.891], [10.228, 3.016, 23.899], [8.477, 9.412, 23.477], [6.725, 3.017, 23.901], [1.479, 2.688, 22.088], [1.479, 4.162, 23.476], [8.332, 7.208, 19.471], [3.229, 3.016, 23.901], [6.921, 1.634, 20.303], [4.822, 5.556, 19.519], [6.726, 1.579, 22.376], [10.198, 7.231, 20.254], [3.423, 9.46, 15.059], [8.48, 4.162, 23.476], [5.198, 0.94, 19.428], [1.382, 9.317, 19.306], [2.857, 2.574, 17.436], [10.228, 1.575, 22.375], [4.978, 5.413, 21.89], [6.765, 4.977, 15.031], [9.472, 8.534, 15.592], [0.955, 0.016, 15.299], [5.983, 8.439, 17.956], [7.218, 8.362, 14.21], [5.97, 2.549, 11.214], [1.317, 2.697, 18.794], [2.975, 3.282, 13.882], [7.609, 9.793, 11.467], [3.132, 1.673, 15.429], [0.247, 4.361, 14.8], [7.09, 0.804, 17.939], [6.271, 2.436, 14.8], [9.139, 9.759, 13.144], [5.786, 9.394, 16.272], [5.036, 10.161, 12.833], [2.636, 5.793, 16.685], [9.63, 1.426, 13.394], [0.853, 2.827, 13.954], [8.424, 6.613, 15.656], [4.758, 1.695, 17.591], [9.787, 5.07, 16.332]]}, "structure_after_r2SCAN": {"cell_angstrom": [10.5, 10.5, 29.0], "elements": "O O O O O Si Si O Si Si Si Si O O O O O O Si O O O Si O Si Si O Si Si O O O O O O Si O O O O Si O O O O Si Si Si O O O Si Si Si O O O O O O O Si O O O Si O O Si Si O O Hf O O O Hf Hf O O O O Hf O O Hf O O Hf O Hf O O O Hf O O O O O Hf Hf O O O O O O O Hf O O O O O O O Hf Hf Hf Hf O O O O O Hf O O Hf Hf O O Hf Hf O O Hf Hf O Hf Hf O O O O Ti O Y O Y Y O Ti O O O O O Y Y O Y O O", "tags": "000111011101001011000011101100111010001100010100101011000010011110001111122112112121112111222211122221122222211211121122211122222212112112111221111111111111111111111", "positions_angstrom": [[0.65, 7.372, 8.549], [7.923, 1.244, 8.778], [8.606, 9.774, 5.765], [0.774, 1.425, 11.146], [3.114, 0.037, 10.713], [7.303, 5.62, 9.814], [7.054, 9.508, 6.207], [5.956, 5.996, 10.619], [8.341, 2.795, 9.047], [4.764, 6.092, 11.75], [3.577, 5.791, 7.14], [2.421, 0.2, 14.668], [9.646, 9.429, 8.072], [1.666, 3.479, 5.213], [8.85, 8.423, 10.231], [0.365, 2.667, 7.311], [9.835, 2.842, 9.54], [3.345, 5.679, 11.108], [6.63, 6.561, 6.943], [2.725, 1.775, 6.834], [2.504, 6.864, 6.54], [7.392, 6.573, 8.387], [8.469, 9.306, 14.439], [8.838, 5.111, 18.829], [7.373, 3.467, 14.226], [6.426, 0.661, 8.515], [5.89, 0.566, 10.027], [8.872, 4.823, 12.178], [10.016, 9.482, 6.504], [9.395, 3.806, 5.44], [7.486, 3.97, 12.614], [7.309, 3.859, 9.875], [8.552, 5.754, 10.87], [0.58, 0.2, 6.321], [8.858, 3.025, 14.593], [1.262, 1.297, 7.324], [8.175, 3.65, 7.753], [7.003, 2.709, 5.514], [7.951, 1.32, 11.835], [4.822, 7.522, 12.419], [0.353, 3.848, 6.164], [1.536, 0.612, 8.753], [5.041, 6.431, 7.231], [4.154, 2.027, 12.244], [3.737, 4.37, 6.394], [5.152, 5.22, 14.611], [5.783, 1.675, 5.823], [3.136, 2.977, 5.829], [10.033, 3.722, 11.83], [4.432, 2.27, 5.096], [4.796, 6.722, 15.018], [7.929, 3.869, 6.166], [3.178, 4.554, 9.915], [1.557, 0.192, 10.292], [6.676, 9.743, 7.78], [6.801, 7.912, 6.038], [5.627, 1.62, 7.457], [6.175, 0.134, 5.381], [4.947, 4.944, 12.973], [0.434, 5.36, 6.781], [0.163, 8.031, 6.088], [10.185, 8.54, 9.337], [0.741, 9.318, 10.344], [4.446, 3.602, 9.96], [4.106, 4.245, 15.319], [0.928, 6.899, 6.994], [2.892, 5.455, 8.571], [7.207, 5.324, 6.056], [3.771, 0.447, 12.146], [0.426, 2.976, 10.69], [1.763, 3.763, 10.308], [2.424, 0.36, 13.05], [8.436, 0.37, 19.108], [1.357, 0.038, 21.604], [10.101, 8.143, 23.614], [6.494, 6.543, 19.962], [5.031, 8.558, 14.163], [3.104, 1.455, 22.088], [1.719, 5.267, 14.29], [8.839, 2.623, 18.478], [6.606, 0.085, 23.559], [10.062, 1.13, 20.083], [10.102, 6.703, 22.091], [2.034, 0.495, 17.384], [7.95, 0.254, 14.97], [7.837, 3.665, 19.794], [4.853, 7.818, 21.801], [3.15, 6.621, 19.967], [1.363, 0.662, 19.393], [9.376, 5.554, 13.516], [4.854, 9.291, 23.189], [8.364, 5.289, 21.605], [3.103, 0.085, 23.561], [8.35, 7.815, 21.803], [6.188, 0.841, 16.004], [1.548, 7.624, 17.08], [1.098, 5.46, 18.289], [6.6, 8.144, 23.617], [4.853, 2.569, 21.797], [6.605, 5.334, 23.56], [4.854, 4.04, 23.188], [10.367, 3.996, 17.842], [4.816, 6.862, 17.774], [10.106, 5.334, 23.564], [3.104, 5.336, 23.562], [3.104, 8.145, 23.615], [8.364, 0.038, 21.605], [1.356, 5.288, 21.605], [10.106, 0.083, 23.562], [0.744, 9.479, 16.833], [3.245, 1.328, 19.87], [8.354, 2.566, 21.802], [7.505, 7.172, 17.323], [7.542, 9.021, 19.066], [1.38, 3.679, 16.235], [1.353, 7.816, 21.804], [9.766, 10.294, 17.762], [1.414, 7.232, 19.197], [3.102, 6.706, 22.09], [6.601, 6.705, 22.091], [1.354, 9.29, 23.19], [4.925, 9.464, 18.731], [6.055, 3.956, 19.204], [3.565, 4.307, 18.006], [4.858, 0.042, 21.604], [10.105, 2.894, 23.612], [8.354, 9.289, 23.19], [6.602, 2.895, 23.614], [1.356, 2.566, 21.801], [1.356, 4.04, 23.19], [8.219, 7.107, 19.225], [3.106, 2.894, 23.614], [6.805, 1.526, 20.024], [4.724, 5.453, 19.279], [6.603, 1.456, 22.089], [10.079, 7.154, 19.975], [3.338, 9.384, 14.92], [8.357, 4.04, 23.189], [5.075, 0.831, 19.186], [1.285, 9.214, 19.017], [2.783, 2.483, 17.202], [10.105, 1.453, 22.088], [4.855, 5.291, 21.603], [6.761, 4.89, 14.916], [9.442, 8.486, 15.453], [0.858, -0.0, 15.033], [5.895, 8.33, 17.722], [7.188, 8.32, 14.026], [5.999, 2.523, 11.236], [1.217, 2.592, 18.526], [2.957, 3.262, 13.69], [7.587, 9.754, 11.422], [3.079, 1.614, 15.196], [0.265, 4.316, 14.629], [7.033, 0.755, 17.664], [6.256, 2.368, 14.535], [9.163, 9.673, 13.013], [5.743, 9.331, 16.057], [5.058, 10.127, 12.733], [2.598, 5.726, 16.494], [9.667, 1.314, 13.361], [0.861, 2.775, 13.788], [8.409, 6.544, 15.459], [4.671, 1.587, 17.344], [9.765, 5.026, 16.131]]}, "run_times": ["melt and quench of 2 cells with the learned potential PET-MAD, 64 runs (165 atoms): 2,120 to 9,281 s each on 4 vCPUs (AMD EPYC, Intel Xeon).", "r²SCAN relaxation, 128 runs (165 atoms): 113 to 1,138 s each on 16 vCPUs (AMD EPYC, Intel Xeon).", "HSE06 single point, 4 runs (165 atoms): 720 to 931 s each on 16 vCPUs (Intel Xeon)."]}